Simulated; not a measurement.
{"formula": "CaCd(OH)2Cl2", "space_group": "P3m1", "property": "refractive index and optical absorption", "method": {"name": "r²SCAN+rVV10 by independent particles, moved to HSE06's gap, without excitons, local fields, phonons or spin–orbit coupling", "program": "dft", "known_error": "In our tests on 54 crystals with direct gaps over 1.2 eV, it missed the refractive index measured below the gap by 3% on average, while Abbe numbers were about a quarter too high, and absorption near the edge was often only half the measured."}, "notes": ["Local fields would lower the index and the absorption most for light polarised perpendicular to its layers. In our tests on four layered semiconductors, that index less the one within the layers was 0.2 to 0.6 too high, so a large birefringence may be half the real one, and a small one many times too small or of the wrong sign.", "The remaining notes are on the crystal's structure and ground state.", "The gap in r²SCAN+rVV10 is typically 20 to 30% too narrow, by our tests."], "values": {"refractive_index_at_long_wavelengths": 1.76, "electronic_permittivity": 3.08, "refractive_index_at_589_nm": 1.78, "refractive_index_at_589_nm_by_polarisation": {"across c": 1.79, "along c": 1.77}, "birefringence_at_long_wavelengths": 0.008, "birefringence_at_589_nm": 0.012, "abbe_number": 44, "onset_of_direct_absorption_at_1_per_μm_eV": 5.09, "onset_above_band_gap_eV": 0.18, "onset_of_direct_absorption_at_10_per_μm_eV": 5.78, "direct_absorption_at_589_nm_per_μm": 0, "efficiency_of_an_ideal_solar_cell_0.5_μm_thick_by_direct_absorption_percent": 0.0}, "structure": {"cell": {"a": 3.761, "c": 9.864}, "sites": [["Ca", "1a", 0, 0, 0], ["Cd", "1b", "1/3", "2/3", 0.496], ["O", "1c", "2/3", "1/3", 0.0742], ["O", "1c", "2/3", "1/3", 0.5658], ["H", "1c", "2/3", "1/3", 0.1723], ["H", "1c", "2/3", "1/3", 0.6641], ["Cl", "1a", 0, 0, 0.3235], ["Cl", "1b", "1/3", "2/3", 0.8177]], "relaxed_in": "r²SCAN+rVV10", "starting_structure": "a calculated one from the Open Quantum Materials Database"}, "ground_state": {"method": "r²SCAN+rVV10", "program": "dft", "energy_above_hull_meV_per_atom": 5, "magnetic_order": "none"}, "notes_on_the_results": {"notes": ["Every transition is moved up by 0.97 eV, which makes the least direct gap 4.97 eV, as in HSE06. The band gap in HSE06 is 4.92 eV, and without phonons nothing is absorbed between the two.", "The transition across r²SCAN+rVV10's least direct gap, at Γ, is weak: its Kane energy 2|p|²/m is 0.15 eV, as a mean over polarisations (0.23 across c and 0.00 along c). That is summed over the 2 transitions within about 0.03 eV of the lowest. The first transition at that point whose mean Kane energy is 1 eV or more lies 0.11 eV higher.", "Some polarisation reaches 1 per μm at 5.07 eV, and at 5.72 eV all of them do, a spread of 0.65 eV. By axis, it is first reached at 5.07 eV across c and 5.72 eV along c.", "Up to 12 eV, the mean ε₂, smoothed by 0.1 eV, has peaks of 4.8 at 8.7 eV, 5.1 at 9.2 eV, 3.8 at 10.1 eV and 4.1 at 11.3 eV.", "The onsets share the error of HSE06's gap. In our tests on crystals other than halides to which it gave 4 to 6 eV, HSE06 missed 14 measured band gaps by 0.4 eV on average, nearly always too narrow, and 28 edges of absorption by as much, either way."]}, "run_times": {"this_property": ["HSE06 single point with band energies (8 atoms, 50 k-points, bands at 5 k-points): 18 s on 16 vCPUs (Intel Xeon).", "r²SCAN+rVV10 single point with independent-particle optics (8 atoms, 144 k-points, 60 bands, k·p interpolation between the k-points): 32 s on 4 vCPUs (Intel Xeon).", "r²SCAN+rVV10 single point with independent-particle optics (8 atoms, 144 k-points, 1 k-point for the optics, 20 empty bands): 23 s on 4 vCPUs (Intel Xeon).", "Together these used 8.5 vCPU-minutes."]}}